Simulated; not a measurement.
{"formula": "BaSr4Ni", "space_group": "C2/c", "property": "magnetic ground state among collinear orders", "method": {"name": "r²SCAN", "program": "dft", "known_error": "On metals of V to Ni other than oxides and halides in our tests, it told rightly whether a magnet has a net moment or is an antiferromagnet in 82 of 96, made strong magnets' net moments 14% too large on average, and gave moments to 13 of 22 that have no magnetic order. Its competing phases and elements may have used any of our builds. Put on one zero, their energies agreed within 0.13 meV per atom in nine of ten, but about one magnetic run in fifty ended in another state."}, "notes": ["The moments are spins alone, and a site's is that within a sphere whose radius is about 0.4 of its atom's shortest bond.", "Moments that are too large can reverse the polarisation's sign, as they do in iron.", "In our tests r²SCAN made most magnetic metals' net moments too large, a few by over half. A weak moment can be several times too large, and even a large one may not be real."], "caution": "Some of these results are doubtful; see the notes after them.", "structure": {"cell": {"a": 19.471, "b": 7.453, "c": 8.307, "beta": 106.62}, "sites": [["Ba", "4e", 0, 0.0851, 0.25], ["Sr", "8f", 0.1066, 0.4113, 0.9493], ["Sr", "8f", 0.2048, 0.072, 0.6624], ["Ni", "4c", 0.25, 0.25, 0]], "relaxed_in": "r²SCAN", "starting_structure": "a calculated one from the Alexandria database"}, "values": {"magnetic_order": "ferromagnetic", "kind_of_order_is_decided_in_this_method": false, "net_moment_μB_per_formula_unit": 0.16, "magnetisation_T": 0.007, "site_moments_μB": {"Ni": 0.17}, "spin_polarisation_at_fermi_level_percent": -17, "list_of_orders": [{"order": "parallel spins", "energy_meV_per_magnetic_atom": 0}, {"order": "no moments", "energy_meV_per_magnetic_atom": 67}]}, "ground_state": {"method": "r²SCAN", "program": "dft", "energy_above_hull_meV_per_atom": 50}, "notes_on_the_results": {"notes": ["A rougher run with slight opposed spins ended close enough in energy to parallel spins that those may not be the lowest, so the kind of order isn't decided.", "By their coarse meshes of k-points, the list's energies can be several meV off.", "The polarisation is averaged over about 0.1 eV, and is negative since it favours the minority spin.", "This is the lowest state found from nine collinear starts. The list's distances and energies, per Ni, are from rougher runs with fewer k-points, on the structure relaxed from parallel spins. With the two compared states relaxed and with the full k-points, the best other state lies 62 meV per Ni higher. One rougher run, whose opposed spins are slight within the atomic spheres, ended 15.6 meV per Ni above parallel spins, and isn't counted among the other states. So parallel spins may lead by less or not at all."]}}